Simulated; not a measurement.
{"formula": "EuTe", "space_group": "Pm-3m", "property": "magnetic ordering temperature, exchange couplings and magnons", "method": {"name": "r²SCAN+U (U = 5.4 eV on Eu) linear response, with a classical Monte Carlo", "program": "The DFT code and UppASD 6.0.2"}, "notes": ["These values belong to the calculated collinear order, which may well not be the real one, and another order would have others.", "The spins are turned slightly, with all the electrons free to relax, and the energy is mapped on E = −Σ J e·e over pairs of unit vectors, so a positive J favours parallel spins.", "The model leaves out anisotropy, which can hold a collinear order against a small gain.", "The Curie–Weiss temperature is much rougher than an ordering temperature, and can have the wrong sign where couplings compete.", "A coupling's neighbours are the number of such pairs that an atom of its first site has, on average.", "The values leave out spin–orbit coupling.", "The remaining notes are on the crystal's structure and ground state.", "A real form can lie above another if it is made at high pressure or temperature. DFT can also misrank two forms, as r²SCAN puts rutile above anatase, and hcp Co above bcc.", "r²SCAN can make the volume of a compound of divalent Eu 5% too small."], "caution": "Some of these results are doubtful; see the notes after them.", "values": {"curie_temperature_K": null, "mean_field_temperature_K": null, "curie_weiss_temperature_K": 13, "model_keeps_the_order": false, "magnon_bandwidth_meV": null, "mean_spins_with_what_they_induce_μB": {"Eu": 7.0}, "chief_couplings": [{"pair": "Eu–Eu", "distance_Å": 3.97, "neighbours": 6, "J_meV": 0.82}, {"pair": "Eu–Eu", "distance_Å": 5.61, "neighbours": 12, "J_meV": 0.3}, {"pair": "Eu–Eu", "distance_Å": 6.87, "neighbours": 8, "J_meV": -0.64}, {"pair": "Eu–Eu", "distance_Å": 7.94, "neighbours": 6, "J_meV": -0.08}]}, "measured": ["Measured on EuTe (Fm-3m): Curie-Weiss temperature -1 K (give or take 2, from a Curie-Weiss fit, on an insulating single crystal).", "Measured on EuTe (Fm-3m): Curie-Weiss temperature -6 K."], "structure": {"cell": {"a": 3.968}, "sites": [["Eu", "1a", 0, 0, 0], ["Te", "1b", 0.5, 0.5, 0.5]], "relaxed_in": "r²SCAN+rVV10", "starting_structure": "a calculated one from the Materials Project"}, "ground_state": {"method": "r²SCAN+rVV10", "program": "dft", "energy_above_hull_meV_per_atom": 254, "magnetic_order": "ferromagnetic"}, "notes_on_the_results": {"notes": ["Europium's couplings are weak, so they can be sensitive to the PAW data, to the U, and to the orbitals on which that acts, which here are orthogonalised pseudo-atomic ones.", "In this calculation it is an insulator, with a gap of 0.14 eV. That is judged on a k-mesh, between whose points so narrow a gap may close.", "All of one atom's couplings add up to: Eu +3.26 meV. The model fades them out between 7 and 14 Å, and each sum is of the faded ones, though the chief couplings are given whole.", "Cooled in UppASD, the model ends in another collinear order, 0.93 meV per spin below this order. That gain is 36.4% of the cooled state's energy. In that state the Eu–Eu pairs at 5.61 Å that are parallel in this order have a mean cosine of −0.33, and the Eu–Eu pairs at 6.87 Å that are parallel in this order have a mean cosine of −1.00.", "In a classical Monte Carlo (UppASD) the cooled state orders at 12 K, against 20 K in mean field. Since that state isn't the collinear order that was calculated, neither of its temperatures is given as a value. Couplings from small turns may not hold so far from the calculated order, so they suggest only that turning some spins would lower it.", "The response is on a k-mesh of 500 points, with a smearing of 0.05 eV. The DFT code warned that this smearing is too wide for a gap on that mesh, so the couplings may be far from those at 0 K.", "The remaining notes are on the crystal's structure and ground state.", "The crystal lies 254 meV per atom above another structure of this formula, a measured one (COD 1010578) in space group Fm-3m.", "r²SCAN puts europium's filled 4f states too high, which often closes a gap, and then makes its magnetic order unreliable. In that functional the crystal's electrons nearly fill whole bands, so the real one may well be a semiconductor.", "r²SCAN+rVV10 can choose the wrong magnetic order in a metal."]}, "run_times": {"this_property": ["r²SCAN+U single point (2 atoms, 256 k-points, spin-polarised, light settings): 10 s on 4 vCPUs (Intel Xeon).", "r²SCAN+U single point with exchange couplings (2 atoms, 500 k-points, spin-polarised): 6.4 min on 4 vCPUs (Intel Xeon).", "UppASD, classical Heisenberg Monte Carlo temperature scan with the model's ground state (1 spin and 89 couplings per cell, supercells of some thousands of spins): 2.2 min on 2 vCPUs (AMD EPYC).", "Together these used 31 vCPU-minutes."]}}